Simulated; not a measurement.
{"formula": "CaMnPa2O8", "space_group": "Cmmm", "property": "effective masses", "method": {"name": "r²SCAN without spin–orbit coupling or phonons, as the bare bands' conductivity masses, averaged over each edge's carriers at 300 K", "program": "The DFT code and BoltzTraP2 26.3.1"}, "notes": ["A carrier's mass is the harmonic mean over directions.", "The distance to the next band is the least at one k-point, among the states within 0.1 eV of the edge.", "The masses are averaged over magnetic domains.", "The moments are held in their order, which a real crystal may have lost at 300 K. Another order, even of nearly the same energy, can halve or double a heavy mass.", "In reality an actinide's 5f bands are much changed by spin–orbit coupling and by correlation, which are left out, so the figures for any edge that is made of them are only a rough guide.", "The remaining notes are on the crystal's structure and ground state.", "Few compounds of Pa have been made, so a missing competing phase is likelier than usual.", "r²SCAN can choose the wrong magnetic order, or give one to a crystal that really has none."], "caution": "Some of these results are doubtful; see the notes after them.", "values": {"electron_mass_mₑ": 12, "electron_masses_by_direction_mₑ": {"along b": 10, "along a": 14, "along c": 14}, "electron_density_of_states_mass_mₑ": 6.5, "effective_density_of_conduction_states_at_300_K_per_cm3": 4.1e+20, "distance_to_the_next_conduction_band_of_its_spin_eV": 0.25, "hole_mass_mₑ": 1.4, "hole_masses_by_direction_mₑ": {"along a": 0.52, "along c": 3.9, "along b": 28}, "hole_density_of_states_mass_mₑ": 4.1, "effective_density_of_valence_states_at_300_K_per_cm3": 2.1e+20, "distance_to_the_next_valence_band_of_its_spin_eV": 0.07}, "structure": {"cell": {"a": 6.758, "b": 6.86, "c": 6.988}, "sites": [["Ca", "2a", 0, 0, 0], ["Mn", "2d", 0, 0, 0.5], ["Pa", "4l", 0, 0.5, 0.2567], ["O", "4i", 0, 0.3196, 0], ["O", "4j", 0, 0.2848, 0.5], ["O", "8o", 0.1895, 0, 0.294]], "relaxed_in": "r²SCAN", "starting_structure": "a calculated one from the Alexandria database"}, "ground_state": {"method": "r²SCAN", "program": "dft", "energy_above_hull_meV_per_atom": 185, "magnetic_order": "antiferromagnetic"}, "notes_on_the_results": {"notes": ["The magnetic cell is twice as large as the crystal's primitive cell. That folds the bands, so the next band can be the same one, brought from another wavevector.", "The remaining notes are on the crystal's structure and ground state.", "Without a U, the gap in r²SCAN of a compound with moments on an open d shell can be several times too narrow."], "on_the_method": {"known_error": "We have no test on magnets or on bands as narrow as its electrons', whose masses depend strongly on the functional, and whose real carriers often hop as small polarons."}}, "run_times": {"this_property": ["r²SCAN single point with band energies, 6 runs (24 atoms, 128 k-points, spin-polarised): from 30 s (bands at 1 k-point) to 3.0 min (bands at 320 k-points) on 16 vCPUs (Intel Xeon), summing to 9.9 min.", "BoltzTraP2, band interpolation and Boltzmann transport (24 atoms, 14 bands, 560 irreducible k-points): 9 s on 4 vCPUs (AMD EPYC).", "Together these used 2.6 vCPU-hours."]}}